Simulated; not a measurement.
{"formula": "Ti(SO3)2", "space_group": "P2_1/c", "property": "effective masses", "method": {"name": "r²SCAN+U without spin–orbit coupling or phonons, as the bare bands' conductivity masses, averaged over each edge's carriers at 300 K", "program": "The DFT code and BoltzTraP2 26.3.1", "known_error": "We have no test on the edges of a gap that may lie between d levels, whose masses depend strongly on the functional and the U."}, "notes": ["A carrier's mass is the harmonic mean over directions.", "The distance to the next band is the least at one k-point, among the states within 0.1 eV of the edge.", "Coordinates of k are in the reciprocal axes of the conventional cell.", "The remaining notes are on the crystal's structure and ground state.", "In our tests on oxides, the gap in r²SCAN with a U missed measured ones by 0.5 eV on average, and was about as often too wide as too narrow."], "structure": {"cell": {"a": 4.69, "b": 8.009, "c": 6.809, "beta": 111.29}, "sites": [["Ti", "2a", 0, 0, 0], ["S", "4e", 0.3538, 0.1366, 0.6832], ["O", "4e", 0.1263, 0.0449, 0.7573], ["O", "4e", 0.2433, 0.1803, 0.1608], ["O", "4e", 0.3509, 0.6503, 0.6195]], "relaxed_in": "r²SCAN+U (U = 1.4 eV on Ti)", "starting_structure": "a guess, made by putting other elements into another crystal's structure, and relaxing or resizing it with learned potentials"}, "values": {"electron_mass_mₑ": 2.5, "electron_masses_by_direction_mₑ": {"normal to the bc plane": 1.8, "along b": 2.6, "along c": 3.8}, "electron_density_of_states_mass_mₑ": 3.5, "effective_density_of_conduction_states_at_300_K_per_cm3": 1.7e+20, "conduction_bottom_at": "zone-boundary point k = (0.5, 0, 0)", "distance_to_the_next_conduction_band_eV": 0.0, "hole_mass_mₑ": 1.6, "hole_masses_by_direction_mₑ": {"at 6° from [10−1]": 0.85, "along b": 2.1, "at 16° from [101]": 4.6}, "hole_density_of_states_mass_mₑ": 1.8, "effective_density_of_valence_states_at_300_K_per_cm3": 5.9e+19, "valence_top_at": "Γ", "distance_to_the_next_valence_band_eV": 0.12}, "ground_state": {"method": "r²SCAN+U", "program": "dft", "energy_above_hull_meV_per_atom": 62, "magnetic_order": "none"}, "run_times": {"this_property": ["r²SCAN+U single point with band energies, 5 runs (18 atoms, 162 k-points): from 10 s (bands at 80 k-points) to 23 s (bands at 320 k-points) on 16 vCPUs (AMD EPYC), summing to 88 s.", "BoltzTraP2, band interpolation and Boltzmann transport (18 atoms, 10 bands, 600 irreducible k-points): 11 s on 4 vCPUs (AMD EPYC).", "Together these used 24 vCPU-minutes."]}}